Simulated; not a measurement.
{"formula": "MoGeSi", "space_group": "P4/nmm", "property": "Bader charges", "method": {"name": "r²SCAN, with Bader's analysis of the density", "program": "our DFT code", "known_error": "In our tests on over 100 crystals, our DFT code's and VASP's mean charges of an element differed by 0.01 e in the median, and by about 0.3 e at most, in perchlorates, where our DFT code's match a calculation with all the electrons."}, "notes": ["A Bader charge is not an oxidation state: in a salt it's usually smaller, and in an alloy it also counts how the atoms share the space.", "Our own script averages the atoms' charges, and gives any maximum of the density on a bond between two like atoms of a non-metal or metalloid to those atoms.", "Electrons between the atoms, as in an electride, count as an atom's unless the density has a maximum there."], "structure": {"origin_choice": 2, "cell": {"a": 3.421, "c": 7.686}, "sites": [["Mo", "2c", 0.25, 0.25, 0.2456], ["Ge", "2c", 0.25, 0.25, 0.6038], ["Si", "2a", 0.75, 0.25, 0]], "relaxed_in": "r²SCAN", "starting_structure": "a calculated one from the Alexandria database"}, "values": {"mean_charges_e": {"Mo": 0.37, "Ge": -0.25, "Si": -0.12}, "mean_basin_volumes_Å3": {"Mo": 15.1, "Ge": 16.6, "Si": 13.3}}, "ground_state": {"method": "r²SCAN", "program": "our DFT code", "energy_above_hull_meV_per_atom": 0, "magnetic_order": "none"}, "run_times": {"this_property": ["Our DFT code, r²SCAN single point with Bader charges (6 atoms, 968 k-points): 19 s on 4 vCPUs (AMD EPYC)."]}}